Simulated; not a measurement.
{"formula": "Li2Fe(SO4)2", "space_group": "P2_1/c", "property": "infrared spectrum", "method": {"name": "r²SCAN+U (U = 2.5 eV on Fe), from the harmonic vibrations at Γ and the Born charges, with those charges from Berry phases, and with the electronic permittivity in HSE06", "program": "dft", "known_error": "In our tests of r²SCAN on 200 measured infrared and Raman lines of 41 crystals, half of the frequencies were within 1.6% and nine in ten within 7%, soft ones worst, but no intensity was compared with a measurement; none of those tests was on a magnet."}, "notes": ["In our tests HSE06's electronic permittivity was 5% below the measured one in MnO, and 7 to 25% below PBEsol+U's in four oxides.", "By symmetry, the optical modes are 18Ag + 18Bg, seen in Raman spectra alone; and 20Au + 19Bu, seen in infrared spectra alone.", "Only a few kinds of bond are examined in naming a mode's motion, so it may also stretch others.", "The lines are at their harmonic, transverse frequencies. Stability away from Γ wasn't calculated. Intensities are areas, averaged over directions and for a mole of the formula as it's written. A relative one has the largest as 100, and is null where symmetry forbids the line. Brackets give the direction of the field that is absorbed. Only the main shares of the kinetic energy are given.", "The remaining notes are on the crystal's structure and ground state.", "In our tests on oxides, the gap in r²SCAN with a U missed measured ones by 0.5 eV on average, and was about as often too wide as too narrow.", "r²SCAN+U can choose the wrong magnetic order, or give one to a crystal that really has none."], "values": {"infrared_active_lines": 39, "strongest_line_cm-1": 1103, "its_intensity_km_per_mol": 1905, "total_intensity_km_per_mol": 7988, "highest_polar_longitudinal_frequency_cm-1": 1249, "lines": [{"frequency_cm-1": 75, "symmetry": "Au (∥ b)", "relative_intensity": 0, "raman_active": false, "kinetic_energy": "O 61%, Fe 24%"}, {"frequency_cm-1": 109, "symmetry": "Bu (⊥ b)", "relative_intensity": 0, "raman_active": false, "kinetic_energy": "O 58%, Fe 28%"}, {"frequency_cm-1": 113, "symmetry": "Ag", "relative_intensity": null, "raman_active": true, "kinetic_energy": "O 74%, S 22%", "motion": "shifts SO₄ groups"}, {"frequency_cm-1": 113, "symmetry": "Bg", "relative_intensity": null, "raman_active": true, "kinetic_energy": "O 68%, S 24%", "motion": "shifts SO₄ groups"}, {"frequency_cm-1": 125, "symmetry": "Bu (⊥ b)", "relative_intensity": 0, "raman_active": false, "kinetic_energy": "O 78%, Fe 18%", "motion": "turns SO₄ groups"}, {"frequency_cm-1": 129, "symmetry": "Ag", "relative_intensity": null, "raman_active": true, "kinetic_energy": "O 89%", "motion": "turns SO₄ groups"}, {"frequency_cm-1": 131, "symmetry": "Bu (⊥ b)", "relative_intensity": 0, "raman_active": false, "kinetic_energy": "O 74%, Fe 16%", "motion": "turns SO₄ groups"}, {"frequency_cm-1": 136, "symmetry": "Ag", "relative_intensity": null, "raman_active": true, "kinetic_energy": "O 66%, S 27%", "motion": "shifts SO₄ groups"}, {"frequency_cm-1": 139, "symmetry": "Bg", "relative_intensity": null, "raman_active": true, "kinetic_energy": "O 89%", "motion": "turns SO₄ groups"}, {"frequency_cm-1": 142, "symmetry": "Au (∥ b)", "relative_intensity": 0, "raman_active": false, "kinetic_energy": "Fe 52%, O 38%"}, {"frequency_cm-1": 150, "symmetry": "Ag", "relative_intensity": null, "raman_active": true, "kinetic_energy": "O 68%, S 27%", "motion": "shifts SO₄ groups"}, {"frequency_cm-1": 151, "symmetry": "Au (∥ b)", "relative_intensity": 1, "raman_active": false, "kinetic_energy": "O 43%, Fe 38%, S 18%"}, {"frequency_cm-1": 155, "symmetry": "Bg", "relative_intensity": null, "raman_active": true, "kinetic_energy": "O 78%, S 16%"}, {"frequency_cm-1": 173, "symmetry": "Au (∥ b)", "relative_intensity": 0, "raman_active": false, "kinetic_energy": "O 90%", "motion": "turns SO₄ groups"}, {"frequency_cm-1": 182, "symmetry": "Au (∥ b)", "relative_intensity": 1, "raman_active": false, "kinetic_energy": "O 48%, Fe 32%, S 15%"}, {"frequency_cm-1": 185, "symmetry": "Ag", "relative_intensity": null, "raman_active": true, "kinetic_energy": "O 94%", "motion": "turns SO₄ groups"}, {"frequency_cm-1": 188, "symmetry": "Bu (⊥ b)", "relative_intensity": 3, "raman_active": false, "kinetic_energy": "Fe 47%, O 44%"}, {"frequency_cm-1": 194, "symmetry": "Bg", "relative_intensity": null, "raman_active": true, "kinetic_energy": "O 72%, S 27%", "motion": "shifts SO₄ groups"}, {"frequency_cm-1": 197, "symmetry": "Ag", "relative_intensity": null, "raman_active": true, "kinetic_energy": "O 93%", "motion": "turns SO₄ groups"}, {"frequency_cm-1": 205, "symmetry": "Au (∥ b)", "relative_intensity": 0, "raman_active": false, "kinetic_energy": "O 66%, Fe 24%"}, {"frequency_cm-1": 212, "symmetry": "Bg", "relative_intensity": null, "raman_active": true, "kinetic_energy": "O 88%", "motion": "turns SO₄ groups"}, {"frequency_cm-1": 216, "symmetry": "Bu (⊥ b)", "relative_intensity": 5, "raman_active": false, "kinetic_energy": "Fe 62%, O 30%"}, {"frequency_cm-1": 229, "symmetry": "Bu (⊥ b)", "relative_intensity": 3, "raman_active": false, "kinetic_energy": "O 64%, Fe 24%"}, {"frequency_cm-1": 229, "symmetry": "Au (∥ b)", "relative_intensity": 1, "raman_active": false, "kinetic_energy": "Fe 51%, O 45%"}, {"frequency_cm-1": 262, "symmetry": "Bg", "relative_intensity": null, "raman_active": true, "kinetic_energy": "O 78%"}, {"frequency_cm-1": 267, "symmetry": "Bu (⊥ b)", "relative_intensity": 10, "raman_active": false, "kinetic_energy": "Fe 51%, O 36%", "motion": "stretches Fe–O"}, {"frequency_cm-1": 275, "symmetry": "Au (∥ b)", "relative_intensity": 9, "raman_active": false, "kinetic_energy": "Fe 48%, O 43%", "motion": "stretches Fe–O"}, {"frequency_cm-1": 315, "symmetry": "Ag", "relative_intensity": null, "raman_active": true, "kinetic_energy": "Li 85%"}, {"frequency_cm-1": 325, "symmetry": "Bg", "relative_intensity": null, "raman_active": true, "kinetic_energy": "Li 78%, O 16%"}, {"frequency_cm-1": 328, "symmetry": "Au (∥ b)", "relative_intensity": 0, "raman_active": false, "kinetic_energy": "Li 86%"}, {"frequency_cm-1": 343, "symmetry": "Bu (⊥ b)", "relative_intensity": 25, "raman_active": false, "kinetic_energy": "Li 81%, O 16%"}, {"frequency_cm-1": 358, "symmetry": "Bu (⊥ b)", "relative_intensity": 21, "raman_active": false, "kinetic_energy": "Li 82%"}, {"frequency_cm-1": 359, "symmetry": "Bg", "relative_intensity": null, "raman_active": true, "kinetic_energy": "Li 80%, O 20%"}, {"frequency_cm-1": 364, "symmetry": "Ag", "relative_intensity": null, "raman_active": true, "kinetic_energy": "Li 87%"}, {"frequency_cm-1": 370, "symmetry": "Au (∥ b)", "relative_intensity": 0, "raman_active": false, "kinetic_energy": "Li 75%, O 23%"}, {"frequency_cm-1": 420, "symmetry": "Au (∥ b)", "relative_intensity": 15, "raman_active": false, "kinetic_energy": "Li 74%, O 22%"}, {"frequency_cm-1": 424, "symmetry": "Bu (⊥ b)", "relative_intensity": 3, "raman_active": false, "kinetic_energy": "Li 54%, O 42%"}, {"frequency_cm-1": 447, "symmetry": "Bg", "relative_intensity": null, "raman_active": true, "kinetic_energy": "O 59%, Li 40%", "motion": "bends SO₄ groups"}, {"frequency_cm-1": 453, "symmetry": "Ag", "relative_intensity": null, "raman_active": true, "kinetic_energy": "O 71%, Li 28%", "motion": "bends SO₄ groups"}, {"frequency_cm-1": 455, "symmetry": "Au (∥ b)", "relative_intensity": 0, "raman_active": false, "kinetic_energy": "O 96%", "motion": "bends SO₄ groups"}, {"frequency_cm-1": 458, "symmetry": "Bg", "relative_intensity": null, "raman_active": true, "kinetic_energy": "O 92%", "motion": "bends SO₄ groups"}, {"frequency_cm-1": 463, "symmetry": "Ag", "relative_intensity": null, "raman_active": true, "kinetic_energy": "Li 50%, O 49%"}, {"frequency_cm-1": 465, "symmetry": "Bu (⊥ b)", "relative_intensity": 1, "raman_active": false, "kinetic_energy": "O 97%", "motion": "bends SO₄ groups"}, {"frequency_cm-1": 474, "symmetry": "Ag", "relative_intensity": null, "raman_active": true, "kinetic_energy": "O 88%", "motion": "bends SO₄ groups"}, {"frequency_cm-1": 492, "symmetry": "Au (∥ b)", "relative_intensity": 3, "raman_active": false, "kinetic_energy": "O 79%, Li 18%", "motion": "bends SO₄ groups"}, {"frequency_cm-1": 493, "symmetry": "Bg", "relative_intensity": null, "raman_active": true, "kinetic_energy": "Li 55%, O 44%"}, {"frequency_cm-1": 512, "symmetry": "Bu (⊥ b)", "relative_intensity": 1, "raman_active": false, "kinetic_energy": "O 62%, Li 36%", "motion": "bends SO₄ groups"}, {"frequency_cm-1": 600, "symmetry": "Ag", "relative_intensity": null, "raman_active": true, "kinetic_energy": "O 72%, S 26%", "motion": "bends SO₄ groups"}, {"frequency_cm-1": 603, "symmetry": "Bu (⊥ b)", "relative_intensity": 3, "raman_active": false, "kinetic_energy": "O 70%, S 26%", "motion": "bends SO₄ groups"}, {"frequency_cm-1": 606, "symmetry": "Bg", "relative_intensity": null, "raman_active": true, "kinetic_energy": "O 71%, S 24%", "motion": "bends SO₄ groups"}, {"frequency_cm-1": 609, "symmetry": "Au (∥ b)", "relative_intensity": 2, "raman_active": false, "kinetic_energy": "O 73%, S 23%", "motion": "bends SO₄ groups"}, {"frequency_cm-1": 627, "symmetry": "Ag", "relative_intensity": null, "raman_active": true, "kinetic_energy": "O 76%, S 21%", "motion": "bends SO₄ groups"}, {"frequency_cm-1": 629, "symmetry": "Au (∥ b)", "relative_intensity": 9, "raman_active": false, "kinetic_energy": "O 74%, S 22%", "motion": "bends SO₄ groups"}, {"frequency_cm-1": 629, "symmetry": "Bu (⊥ b)", "relative_intensity": 10, "raman_active": false, "kinetic_energy": "O 74%, S 23%", "motion": "bends SO₄ groups"}, {"frequency_cm-1": 632, "symmetry": "Bg", "relative_intensity": null, "raman_active": true, "kinetic_energy": "O 83%, S 16%", "motion": "bends SO₄ groups"}, {"frequency_cm-1": 649, "symmetry": "Ag", "relative_intensity": null, "raman_active": true, "kinetic_energy": "O 67%, S 26%", "motion": "bends SO₄ groups"}, {"frequency_cm-1": 652, "symmetry": "Bu (⊥ b)", "relative_intensity": 0, "raman_active": false, "kinetic_energy": "O 74%, S 21%", "motion": "bends SO₄ groups"}, {"frequency_cm-1": 654, "symmetry": "Bg", "relative_intensity": null, "raman_active": true, "kinetic_energy": "O 76%, S 20%", "motion": "bends SO₄ groups"}, {"frequency_cm-1": 661, "symmetry": "Au (∥ b)", "relative_intensity": 0, "raman_active": false, "kinetic_energy": "O 72%, S 20%", "motion": "bends SO₄ groups"}, {"frequency_cm-1": 1000, "symmetry": "Au (∥ b)", "relative_intensity": 14, "raman_active": false, "kinetic_energy": "O 92%", "motion": "stretches S–O"}, {"frequency_cm-1": 1006, "symmetry": "Ag", "relative_intensity": null, "raman_active": true, "kinetic_energy": "O 90%", "motion": "stretches S–O"}, {"frequency_cm-1": 1009, "symmetry": "Bu (⊥ b)", "relative_intensity": 2, "raman_active": false, "kinetic_energy": "O 95%", "motion": "stretches S–O symmetrically"}, {"frequency_cm-1": 1011, "symmetry": "Bg", "relative_intensity": null, "raman_active": true, "kinetic_energy": "O 97%", "motion": "stretches S–O symmetrically"}, {"frequency_cm-1": 1056, "symmetry": "Ag", "relative_intensity": null, "raman_active": true, "kinetic_energy": "O 64%, S 36%", "motion": "stretches S–O antisymmetrically"}, {"frequency_cm-1": 1080, "symmetry": "Bu (⊥ b)", "relative_intensity": 56, "raman_active": false, "kinetic_energy": "O 59%, S 41%", "motion": "stretches S–O antisymmetrically"}, {"frequency_cm-1": 1081, "symmetry": "Au (∥ b)", "relative_intensity": 67, "raman_active": false, "kinetic_energy": "O 62%, S 37%", "motion": "stretches S–O antisymmetrically"}, {"frequency_cm-1": 1095, "symmetry": "Ag", "relative_intensity": null, "raman_active": true, "kinetic_energy": "O 57%, S 43%", "motion": "stretches S–O antisymmetrically"}, {"frequency_cm-1": 1103, "symmetry": "Bu (⊥ b)", "relative_intensity": 100, "raman_active": false, "kinetic_energy": "O 57%, S 43%", "motion": "stretches S–O antisymmetrically"}, {"frequency_cm-1": 1108, "symmetry": "Bg", "relative_intensity": null, "raman_active": true, "kinetic_energy": "O 55%, S 45%", "motion": "stretches S–O antisymmetrically"}, {"frequency_cm-1": 1115, "symmetry": "Au (∥ b)", "relative_intensity": 6, "raman_active": false, "kinetic_energy": "O 56%, S 43%", "motion": "stretches S–O antisymmetrically"}, {"frequency_cm-1": 1176, "symmetry": "Bg", "relative_intensity": null, "raman_active": true, "kinetic_energy": "O 57%, S 43%", "motion": "stretches S–O antisymmetrically"}, {"frequency_cm-1": 1177, "symmetry": "Bu (⊥ b)", "relative_intensity": 38, "raman_active": false, "kinetic_energy": "O 57%, S 43%", "motion": "stretches S–O antisymmetrically"}, {"frequency_cm-1": 1182, "symmetry": "Au (∥ b)", "relative_intensity": 7, "raman_active": false, "kinetic_energy": "O 56%, S 44%", "motion": "stretches S–O antisymmetrically"}, {"frequency_cm-1": 1192, "symmetry": "Ag", "relative_intensity": null, "raman_active": true, "kinetic_energy": "O 59%, S 41%", "motion": "stretches S–O antisymmetrically"}, {"frequency_cm-1": 1245, "symmetry": "Bg", "relative_intensity": null, "raman_active": true, "kinetic_energy": "O 57%, S 43%", "motion": "stretches S–O antisymmetrically"}]}, "structure": {"cell": {"a": 5.003, "b": 8.111, "c": 8.898, "beta": 121.82}, "sites": [["Li", "4e", 0.0076, 0.1327, 0.6029], ["Fe", "2a", 0, 0, 0], ["S", "4e", 0.3335, 0.6998, 0.2977], ["O", "4e", 0.1799, 0.5841, 0.1495], ["O", "4e", 0.1947, 0.6318, 0.7403], ["O", "4e", 0.2827, 0.6523, 0.4411], ["O", "4e", 0.3249, 0.205, 0.1329]], "relaxed_in": "r²SCAN+U (U = 2.5 eV on Fe)", "starting_structure": "a calculated one from the Materials Project"}, "ground_state": {"method": "r²SCAN+U", "program": "dft", "energy_above_hull_meV_per_atom": 2, "magnetic_order": "antiferromagnetic"}, "notes_on_the_results": {"notes": ["The Born charges, as means over directions and each element's atoms, are 1.11 for Li, 2.46 for Fe, 3.69 for S and −1.51 for O. A line's dipole needn't follow from the mean Born charges, since their principal values run from −2.70 to −0.87 for O."]}, "run_times": {"this_property": ["r²SCAN+U finite-difference Γ-point phonons with their ground state (26 atoms, 36 k-points, spin-polarised): 12 min on 16 vCPUs (AMD EPYC).", "r²SCAN+U single point with Berry-phase polarisation, 40 runs (26 atoms, 45 k-points, spin-polarised): 14 to 63 s each on 16 vCPUs, summing to 23 min.", "HSE06 single point (26 atoms, 8 k-points, spin-polarised): 7.7 min on 16 vCPUs (Intel Xeon).", "HSE06 DFPT permittivity and Born charges with their ground state (26 atoms, 8 k-points, further k-points of its own for the field's response, spin-polarised): 3.6 min on 16 vCPUs (AMD EPYC).", "Together these used 12 vCPU-hours."]}}